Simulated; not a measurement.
{"formula": "SnO2", "space_group": "P4_2/mnm", "property": "point defect", "of": {"defect": "Zr on Sn's site"}, "method": {"name": "r²SCAN supercell at one k-point, searched from several starting structures in PBEsol, corrected for its size, and set against HSE06's band edges, with the energies of the states that are stable or nearly so from a larger supercell of 144 atoms", "program": "VASP 6.6.1, with our DFT code for the band edges and the permittivity, and pydefect 0.10.1 for the correction", "known_error": "Twenty-nine levels of Ti to Cu, nearly all in tetrahedral semiconductors, were 0.2 eV from measured ones on average, but both in gaps of over 3.5 eV were 0.8 too high; formation energies were 0.5 eV off for Schottky and Frenkel pairs, nearly all in halides, and a like calculation of neutral oxygen vacancies was 0.8 eV off; those tests had no larger supercell and no 4d or 5d guest."}, "notes": ["Charges from +2 to −2 were calculated, in a supercell of 72 atoms whose images lie 9.5 Å apart. There, at one mean-value k-point, away from Γ, VASP relaxed 19 defect structures with PBEsol, and then, with r²SCAN, the best at each charge that the defect held. A relaxation stops, often at its first step in the second functional, once it is predicted to gain under 4 meV more in the first or 8 meV in the second, and that gain is counted. One that runs out of steps may have up to 50 meV left. The size correction (after Kumagai and Oba) uses a static permittivity of 9.6 to 11.9 by axis.", "Where Zr has a partly filled d or f shell, its levels are less sure, since r²SCAN misplaces such a shell.", "O₂ is taken as no richer than at 1000 K and 1 bar, and all else is at 0 K.", "An electron that might trap itself beside it wasn't sought. Only the nearest neighbours are listed, so longer bonds may be left out. HSE06 often makes so wide a gap too narrow, by a few tenths of an eV or, in the widest, by over 2 eV, so levels may lie further from one edge or both than is given, and one just inside the true gap may be missed. The edges' error also passes into the formation energies of charged states, and of those with a shallow or localised carrier.", "The remaining notes are on the crystal's structure and ground state.", "The gap of an oxide of Zn, Cd, In or tetravalent Sn in r²SCAN is often half the real one."], "caution": "Some of these results are doubtful; see the notes after them.", "values": {"host_band_gap_eV": 2.84, "stable_charges": [0], "transition_levels": [], "formation_energy_with_fermi_level_at_valence_band_top_eV": {"0": 0.36}, "formation_energy_with_fermi_level_in_mid_gap_eV": 0.36, "growth_for_these_energies": {"favours_the_defect": "most", "chemical_potentials_from_elements_at_0_K_eV": {"Zr": -5.62, "Sn": 0.0}, "in_equilibrium_with": ["solid ZrO₂ from the Materials Project"]}}, "structure": {"cell": {"a": 4.76, "c": 3.201}, "sites": [["Sn", "2a", 0, 0, 0], ["O", "4f", 0.3059, 0.3059, 0]], "relaxed_in": "r²SCAN", "starting_structure": "a measured one from the Crystallography Open Database"}, "ground_state": {"method": "r²SCAN", "program": "our DFT code", "energy_above_hull_meV_per_atom": 0, "magnetic_order": "none"}, "notes_on_the_results": {"notes": ["Aligned by the mean electrostatic potential, HSE06's valence-band top lies 0.90 eV below r²SCAN's, and its conduction-band bottom 0.15 eV above r²SCAN's, whose gap is 1.80 eV with the supercell's settings. These values leave out spin–orbit coupling, which hardly changes the ground state's gap. Unless it is said below, a deep level stays put while those edges move, so its depth changes by that edge's shift.", "With r²SCAN, VASP also relaxed the states that are stable or nearly so in a larger supercell, of 144 atoms whose images lie 13.5 Å apart, and corrected them likewise. That changed their energies by +0.02 eV at +1 with the hole trapped and 0.00 eV at 0. The results include those changes, while the structures, the relaxation that follows a capture and any other state's energy are the first cell's. Counting from the valence-band top, the first cell alone gave (+1/0) at 0.27 eV. Not all of that is settled.", "At a charge of 0, it has 6 O at 2.10 Å, where Sn had 6 O at 2.06 Å. At a charge of +1 the defect has the localised hole. 76% of its orbital is on one O. The O's 2 bonds to Sn, of 2.06 Å, lengthen by 0.08 Å, and its bond to Zr, of 2.10 Å, lengthens by 0.21 Å.", "At a charge of +2 it or the atoms near it can rearrange, but the best such structure that was found misses being stable by 0.63 eV where it comes nearest: it has 6 O at 1.97 to 2.27 Å, where Sn had 6 O at 2.06 Å, and lies 0.4 Å off the site, and one O atom has moved 1.0 Å off its site, and two O have formed a bond of 1.51 Å.", "The following capture's numbers are only for information, and aren't settled, since the energy of one of its two charges isn't. At a charge of +1 the defect can capture an electron from the conduction-band bottom, which frees 2.59 eV. The atoms then move, by 2.9 amu^½ Å in mass-weighted distance, and give 1.06 eV to phonons, so the emission peaks at 1.53 eV. Of that relaxation, 0.30 eV is the correction for the cell's size, mostly for the ions' polarisation beyond it. The motion and its forces are only those within the cell. By the forces that set off that motion, the phonons' mean energy is 50 meV, and so the Huang–Rhys factor is 21. That makes the band 0.54 eV wide at half its height in the cold, and 0.63 eV at 300 K. The two states' parabolas cross 0.55 eV up, which is the classical barrier to capture without light. Any error in HSE06's gap passes into these energies.", "A hole traps itself beside it by 0.25 eV, and in the perfect crystal by 0.19 eV, so the defect hardly binds it, and the energy and levels at a charge of +1 aren't counted.", "These numbers aren't settled, and are only for information. With the Fermi level at the valence-band top, the formation energy came out at 0.73 eV at a charge of +2 and 0.11 eV at +1. A localised carrier's energy is from an orbital of the distorted cell without it, and moves with its band edge from r²SCAN to HSE06. Counted from the valence-band top, the runs put the level (+1/0) at 0.25 eV.", "The functionals r²SCAN and HSE06 agree that this defect stays neutral, with no donor or acceptor level. Further charges may be stable in HSE06. These results aren't independent: the hybrid starts from r²SCAN's structures and spins and tries no other charge, and r²SCAN takes HSE06's band edges. The defect wasn't calculated in DD-RSH-CAM.", "Across a series of dopants on Sn's site in this crystal, r²SCAN, HSE06 and DD-RSH-CAM only partly agree on the trend of the levels that all three give as values. Among 12 dopants, 15 pairs of those levels have the same charges and lie at least 5% of the gap apart in some functional, and all three put 10 of these pairs in the same order. That leaves out any level that one of them doesn't settle, on which they may agree less. On whether a dopant can turn positive, negative, both or neither anywhere in the gap, they agree for 8 of the 12 whose stable charges all three give."]}, "run_times": {"this_property": ["Our DFT code, r²SCAN single point (6 atoms, 175 k-points): 2 s on 4 vCPUs (AMD EPYC).", "Our DFT code, HSE06 single point (6 atoms, 175 k-points): 9 s on 16 vCPUs (AMD EPYC).", "Our DFT code, r²SCAN single point with band energies (6 atoms, 250 k-points, bands at 4 k-points): 5 s on 4 vCPUs (AMD EPYC).", "Our DFT code, r²SCAN DFPT Γ-point phonons, permittivity and Born charges with their ground state (6 atoms, 192 k-points, further k-points of its own for the field's response): 4 s on one H100 GPU.", "pydefect, finite-size charge corrections, 21 runs: 2 to 5 s each on 4 vCPUs (AMD EPYC), summing to 54 s.", "Its runs, timed or not, include those on the perfect crystal, and any on an element, but not those behind its hull of competing phases."]}}